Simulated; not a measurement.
{"formula": "La2MgCo2", "space_group": "Immm", "property": "magnetocrystalline anisotropy and orbital moments", "method": {"name": "r²SCAN with spin–orbit coupling, in the projected form, by second variation, summed by tetrahedra", "program": "dft", "known_error": "On 20 ferromagnetic metals in our tests, given their measured structures and orders, it had the measured easy direction for 16 and the anisotropy constant within a factor of two for 10, but another order can reverse its sign. r²SCAN has no unique form for spins that can tilt. On 60 random magnets with small cells, in the DFT code but with smearing, older PAW data and coarser k-meshes, the spin–orbit part in its multicollinear form, which we trust less, differed from the projected form's by a median of 21%, and had the other sign for 6. In the projected form, second variation came within 10% of self-consistent runs for 56 of the 58 of those that had both."}, "notes": ["The anisotropy is for 0 K, and includes the dipolar energy. We haven't tested the orbital moments against measurements.", "The remaining notes are on the crystal's structure and ground state.", "r²SCAN puts the magnetic metals Cr, Fe and Co too low in energy beside many of their compounds, so one that has been made can seem unstable, most of all where that element is among its competing phases.", "r²SCAN can give a metal moments that are too large, or that the real one lacks, and can choose the wrong order."], "caution": "The crystal's structure or ground state is in some doubt; see the notes after the results.", "structure": {"cell": {"a": 4.411, "b": 5.869, "c": 8.865}, "sites": [["La", "4i", 0, 0, 0.2957], ["Mg", "2b", 0, 0.5, 0.5], ["Co", "4g", 0, 0.3095, 0]], "relaxed_in": "r²SCAN", "starting_structure": "a guess, made by putting other elements into a known structure and scaling its cell"}, "values": {"anisotropy_constant_MJ_per_m3": 0.33, "anisotropy_energy_meV_per_magnetic_atom": 0.12, "easy_axis": "c", "hard_axis": "[140]", "direction_is_clear_of_the_k_point_error": true, "orbital_moments_μB": {"spins along c": {"Co": 0.072}, "spins along [1 −0.14 0]": {"Co": 0.076}}}, "ground_state": {"method": "r²SCAN", "program": "dft", "energy_above_hull_meV_per_atom": 138, "magnetic_order": "antiferromagnetic"}, "notes_on_the_results": {"notes": ["In the calculated order, spins are parallel out to 2.24 Å, and opposed in all of the Co–Co pairs at 3.63 Å and in all at 4.41 Å. The real crystal's pattern can be another.", "Spin–orbit coupling is added to the collinear state by second variation. In r²SCAN the spin moments within atomic spheres are Mg ±0.03, Co ±1.42 μB.", "The easiest direction is c. Spins along [1 −0.14 0] cost 0.117 meV per magnetic atom more, and along [140], the hardest, 0.324. The barrier between the first two is K = 0.327 MJ/m³, to within about 0.015 from the k-points and how they are summed. The order has less symmetry than the crystal, and this is for the domain whose spins are reversed by the shortest step along [1 −1 1] and kept by that along [111].", "In meV per magnetic atom, the energy along [1 −0.14 0] less that along c is made of +0.111 from spin–orbit coupling in second variation with smearing, +0.006 from removing the smearing and +0.000 from the dipolar fields between the atoms (without a sample's shape). Half the change in each element's spin–orbit energy is La +0.183, Mg −0.002, Co −0.072. That splits what two elements cause together equally between them, and would add up to the first part if second order were exact.", "Orbital moments are means over a site's atoms, projected on orthogonalised (Löwdin) atomic orbitals, in second variation, and positive where parallel to the atom's spin.", "The dipolar part is summed over the spin density of the run without spin–orbit coupling. It leaves out each atom's field on itself, taking an atom to be all the points that lie nearest to it. With touching spheres as the atoms, it would be −0.001 meV per magnetic atom, in place of +0.000.", "In its projected form, r²SCAN sees the spin density only along the direction that is being tested, so a tilt of the spins away from that direction has no exchange field.", "The finest k-mesh has 1,728 points. The directions' energies are summed on it by tetrahedra, which have no smearing but converge more slowly with the k-mesh. The density, the spin and orbital moments and the elements' shares have a Gaussian smearing of 0.1 eV. The PAW data and the cutoff, of 561 eV, are the defaults of the DFT code.", "The remaining notes are on the crystal's structure and ground state.", "Another structure of this formula, one from Alexandria in space group Cmmm, lies 83 meV per atom below the crystal.", "In its magnetic order, a distortion strains the crystal by up to 2.0% and shifts atoms by up to 0.09 Å, which is averaged out in the structure that is given."]}, "run_times": {"this_property": ["r²SCAN single point (10 atoms, 216 k-points, spin-polarised): 48 s on 8 vCPUs (Intel Xeon).", "NumPy and SciPy, dipolar sum over the spin density: 6 s on 8 vCPUs (Intel Xeon).", "r²SCAN single point with force-theorem magnetic anisotropy, continued from the converged state (10 atoms, 216 k-points, 1,728-point k-mesh for the non-self-consistent bands, spin-polarised): 13 min on 8 vCPUs (Intel Xeon).", "Together these used 1.8 vCPU-hours."]}}